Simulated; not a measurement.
{"formula": "Mg4In3Bi", "space_group": "Pmma", "property": "electric field gradients and quadrupole couplings", "method": {"name": "r²SCAN", "program": "dft", "known_error": "In our tests on 74 crystals, 83 quadrupole couplings of various elements lay typically 10% from the measured ones, and within 25% four times in five, though small ones can be far off."}, "notes": ["The gradients are for atoms at rest. Vzz is the tensor's principal value of largest size. A coupling is the size of eQVzz/h, for the isotope's tabulated quadrupole moment Q (Stone, IAEA, INDC(NDS)-0833, 2021, and for Bi arXiv:2503.19488). A site's number counts its element's sites in the structure's order. The gradients are calculated with harder PAW data than usual, which can change the gradients at elements other than Bi by about a tenth.", "Spin–orbit coupling is left out, which can move the gradients at and beside In and Bi. In our tests it moved some heavy elements' by next to nothing, and Bi's in Bi₂Se₃ by over half."], "caution": "Some of these results are doubtful; see the notes after them.", "values": {"sites": {"Mg1": {"Vzz_1e21_V_per_m2": 0.19, "asymmetry": 0.66, "isotope": "25Mg", "quadrupole_coupling_size_MHz": 0.928, "highest_NQR_line_MHz": 0.26}, "Mg2": {"Vzz_1e21_V_per_m2": -0.19, "asymmetry": 0.25, "isotope": "25Mg", "quadrupole_coupling_size_MHz": 0.936, "highest_NQR_line_MHz": 0.277}, "In1": {"Vzz_1e21_V_per_m2": -8.18, "asymmetry": 0.64, "isotope": "115In", "quadrupole_coupling_size_MHz": 153, "highest_NQR_line_MHz": 24.6}, "In2": {"Vzz_1e21_V_per_m2": 2.95, "asymmetry": 0.09, "isotope": "115In", "quadrupole_coupling_size_MHz": 55.1, "highest_NQR_line_MHz": 9.17}, "In3": {"Vzz_1e21_V_per_m2": null}, "Bi": {"Vzz_1e21_V_per_m2": 17.9, "asymmetry": 0.98, "isotope": "209Bi", "quadrupole_coupling_size_MHz": 183, "highest_NQR_line_MHz": 28.0}}}, "structure": {"cell": {"a": 10.435, "b": 6.735, "c": 5.446}, "sites": [["Mg", "4g", 0, 0.2406, 0], ["Mg", "4k", 0.25, 0.2418, 0.3696], ["In", "2c", 0, 0, 0.5], ["In", "2e", 0.25, 0, 0.8727], ["In", "2f", 0.25, 0.5, 0.892], ["Bi", "2d", 0, 0.5, 0.5]], "relaxed_in": "r²SCAN", "starting_structure": "a calculated one from the Alexandria database"}, "ground_state": {"method": "r²SCAN", "program": "dft", "energy_above_hull_meV_per_atom": 98, "magnetic_order": "none"}, "notes_on_the_results": {"notes": ["In 10²¹ V/m², Vzz comes out as +1.79 (asymmetry 0.47) at In3. That isn't given as a value, since it changes much with the k-points.", "By Löwdin's projections, Bi's p orbital along the axis of Vzz holds 1.17 electrons, and the two across it 1.33 each on average. These counts move charge from anions to cations, so they compare only between sites with like neighbours, and to about 0.03 electron. In our tests an imbalance of under 0.2 electron followed the gradient poorly.", "At Mg1, Mg2, In1 and In2, a coarser mesh of k-points may change the gradient by up to a quarter, or by 0.04 × 10²¹ V/m² where it is small.", "Where the asymmetry is near 1, Vzz's sign and axis say little."]}, "run_times": {"this_property": ["r²SCAN single point with electric field gradients, 2 runs (16 atoms, 800 eV cutoff): 50 s (240 k-points) and 82 s (500 k-points) on 16 vCPUs (Intel Xeon).", "r²SCAN single point (16 atoms, 240 k-points): 29 s on 16 vCPUs (Intel Xeon).", "Together these used 43 vCPU-minutes."]}}